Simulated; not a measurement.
{"formula": "KAg3HfS4", "space_group": "P-43m", "property": "effective masses", "method": {"name": "r²SCAN+rVV10 without spin–orbit coupling or phonons, as the bare bands' conductivity masses, averaged over each edge's carriers at 300 K", "program": "The DFT code and BoltzTraP2 26.3.1", "known_error": "In our tests against HSE06 with spin–orbit coupling, r²SCAN's mean masses were 8% off for the electrons of 12 semiconductors and 13% off for the holes of nine, which were mostly too light."}, "notes": ["The distance to the next band is the least at one k-point, among the states within 0.1 eV of the edge.", "Spin–orbit coupling splits a degenerate valence top, and in our tests on nine cubic crystals made the holes' density-of-states mass 1.8 times lighter.", "The remaining notes are on the crystal's structure and ground state.", "r²SCAN+rVV10 puts Cu's and Ag's filled d levels too high, so such a compound's gap is typically 0.6 to 1.1 eV too narrow, and can close."], "values": {"electron_mass_mₑ": 0.35, "electron_density_of_states_mass_mₑ": 0.34, "effective_density_of_conduction_states_at_300_K_per_cm3": 5e+18, "conduction_bottom_at": "Γ", "distance_to_the_next_conduction_band_eV": 1.27, "hole_mass_mₑ": 0.9, "hole_density_of_states_mass_mₑ": 2.2, "effective_density_of_valence_states_at_300_K_per_cm3": 8.1e+19, "valence_top_at": "R", "distance_to_the_next_valence_band_eV": 0.0}, "structure": {"cell": {"a": 6.214}, "sites": [["K", "1a", 0, 0, 0], ["Ag", "3c", 0, 0.5, 0.5], ["Hf", "1b", 0.5, 0.5, 0.5], ["S", "4e", 0.278, 0.278, 0.278]], "relaxed_in": "r²SCAN+rVV10", "starting_structure": "a calculated one, made by putting other elements into a structure from the Materials Project or the Crystallography Open Database and relaxing it with the learned potential PET-OMat"}, "ground_state": {"method": "r²SCAN+rVV10", "program": "dft", "energy_above_hull_meV_per_atom": 70, "magnetic_order": "none"}, "notes_on_the_results": {"notes": ["Three bands meet at the valence top, to within 5 meV."]}, "run_times": {"this_property": ["r²SCAN+rVV10 single point with band energies (9 atoms, 54 k-points, bands at 19 k-points): 15 s on 4 vCPUs (Intel Xeon).", "r²SCAN+rVV10 single point with band energies, 5 runs (9 atoms, 54 k-points): from 7 s (bands at 71 k-points) to 19 s (bands at 320 k-points) on 16 vCPUs, summing to 64 s.", "BoltzTraP2, band interpolation and Boltzmann transport (9 atoms, 4 bands, 255 irreducible k-points): 7 s on 4 vCPUs (AMD EPYC).", "Together these used 19 vCPU-minutes."]}}